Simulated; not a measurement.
{"formula": "Cu3POSe3", "space_group": "Cm", "property": "point defect", "of": {"defect": "O vacancy"}, "method": {"name": "DD-RSH-CAM supercell at one k-point, with the atoms held where r²SCAN left them after a search in PBEsol, and corrected for its size", "program": "VASP 6.6.1, with our DFT code for the band gap and the permittivities, and pydefect 0.10.1 for the correction", "known_error": "Seven anion vacancies' levels were 0.2 eV from measured ones on average."}, "notes": ["Charges from +2 to 0 were calculated, in a supercell of 48 atoms whose images lie 9.9 Å apart. There, at one mean-value k-point, away from Γ, VASP relaxed four defect structures with PBEsol, and then, with r²SCAN, the best at each charge that the defect held. A relaxation stops, often at its first step in the second functional, once it is predicted to gain under 4 meV more in the first or 8 meV in the second, and that gain is counted. One that runs out of steps may have up to 50 meV left. The size correction (after Kumagai and Oba) uses a static permittivity of 9.6 to 15.2 by axis.", "The remaining notes are on the crystal's structure and ground state.", "r²SCAN binds monovalent Cu in oxides too weakly against divalent Cu and the metal, by about 0.1 eV for each Cu atom in our test against measurement. So it makes Cu₂O unstable against CuO and Cu, though the real one is stable.", "r²SCAN puts Cu's and Ag's filled d levels too high, so such a compound's gap is typically 0.6 to 1.1 eV too narrow, and can close."], "caution": "Some of these results are doubtful; see the notes after them.", "values": {"host_band_gap_eV": 1.72, "stable_charges": [0], "further_charges_may_be_stable": true, "transition_levels": []}, "structure": {"cell": {"a": 8.215, "b": 7.454, "c": 6.353, "beta": 129.07}, "sites": [["Cu", "2a", 0, 0, 0], ["Cu", "4b", 0.1694, 0.282, 0.5932], ["P", "2a", 0.6441, 0, 0.1264], ["O", "2a", 0.5835, 0, 0.31], ["Se", "2a", 0.9981, 0, 0.364], ["Se", "4b", 0.0346, 0.264, 0.8372]], "relaxed_in": "r²SCAN", "starting_structure": "a calculated one from the Open Quantum Materials Database"}, "ground_state": {"method": "r²SCAN", "program": "our DFT code", "energy_above_hull_meV_per_atom": 122, "magnetic_order": "none"}, "notes_on_the_results": {"notes": ["VASP then ran DD-RSH-CAM on one of the defect's structures and on the perfect cell, with the atoms held. Those are the states that were stable in r²SCAN or might become so, and the hybrid hasn't tested any other charge. The valence-band top is the perfect cell's highest level, moved by r²SCAN's step from its k-point to the true top, and the gap of 1.7 eV is DD-RSH-CAM's by our DFT code. DD-RSH-CAM's share of exact exchange falls from 100% at short range to 11% at long range, which is the inverse of the crystal's electronic permittivity, and is half way between at 0.4 Å. In our tests DD-RSH-CAM gives Cu₂O its measured gap, but makes those of CuCl, CuBr and CuI 0.5 to 0.8 eV too wide.", "The defect is neutral at every Fermi level, with no level found in the gap. No positive state was found to be stable in the gap. No negative state was found to be stable in the gap.", "Counting from the valence-band top, the study from r²SCAN's energies, in HSE06's gap of 1.3 eV, has no level in the gap.", "At a charge of 0, its nearest P (at first 1.53 Å away) moves about 0.2 Å inwards.", "At a charge of 0, DD-RSH-CAM leaves a force of 1.5 eV/Å, net of any in the perfect cell, on an atom, so that state might gain up to some tenths of an eV by relaxing.", "No run was made at a negative charge, since the search stops where PBEsol shows no level of the defect's own for more electrons, so such a state isn't ruled out."]}, "run_times": {"this_property": ["Our DFT code, r²SCAN DFPT permittivity and Born charges with their ground state (8 atoms, 252 k-points, further k-points of its own for the field's response): 2.2 min on 16 vCPUs (AMD EPYC).", "Our DFT code, RPA@r²SCAN dielectric matrix at one q-point with its ground state (8 atoms, 4 k-points, 630 empty bands, 150 eV screening cutoff): 24 s on 16 vCPUs (AMD EPYC).", "Our DFT code, DD-RSH-CAM single point (8 atoms, 5×5×5 k-mesh): 95 s on 16 vCPUs (AMD EPYC).", "Our DFT code, DD-RSH-CAM's screened stand-in single point with band energies (8 atoms, 5×5×5 k-mesh, bands at 2 k-points): 2.1 min on 16 vCPUs (AMD EPYC).", "Our DFT code, r²SCAN single point (8 atoms, 60 k-points): 7 s on 4 vCPUs (Intel Xeon 6975P-C).", "Our DFT code, HSE06 single point with band energies (8 atoms, 5×5×5 k-mesh, bands at 2 k-points): 2.2 min on 16 vCPUs (AMD EPYC).", "Our DFT code, r²SCAN single point with band energies (8 atoms, 128 k-points, bands at 4 k-points): 18 s on 4 vCPUs (Intel Xeon 6975P-C).", "Our DFT code, r²SCAN DFPT Γ-point phonons, permittivity and Born charges with their ground state (8 atoms, 252 k-points, further k-points of its own for the field's response): 2.5 min on 16 vCPUs (AMD EPYC).", "pydefect, finite-size charge corrections, 3 runs: 2 s each on 4 vCPUs, summing to 6 s.", "Its runs, timed or not, include those on the perfect crystal, and the semilocal search for the defect's structures."]}}